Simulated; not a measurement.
{"formula": "NbSbO4", "space_group": "Pna2_1", "property": "Pockels effect", "method": {"name": "r²SCAN perturbation theory for χ⁽²⁾, the Raman tensors, the Born charges and the vibrations at Γ, in a clamped cell at 0 K and at low optical frequency", "program": "The DFT code, with our own scripts for combining those by Veithen, Gonze and Ghosez's formula", "known_error": "In our tests on ten bulk crystals with gaps over 1.5 eV in r²SCAN, a main entry was typically 16% from the measured one and 0.6 to 1.3 times it, but three or four times off against films of AlN and GaN, and other entries were rougher."}, "notes": ["r is in Voigt's notation, with x, y and z along a, b and c. Symmetry gives the entries that aren't listed, and all change sign in the inverted crystal.", "Each largest value is over all polarisations of the light and directions of the field. The field's sense, which isn't given, is the one that makes r positive, and its parts' signs follow that.", "A field E changes the refractive index n by −n³rE/2.", "The values leave out spin–orbit coupling.", "The remaining notes are on the crystal's structure and ground state.", "The gap in r²SCAN is typically 20 to 30% too narrow, by our tests."], "structure": {"cell": {"a": 5.567, "b": 4.93, "c": 11.915}, "sites": [["Nb", "4a", 0.1066, 0.014, 0], ["Sb", "4a", 0.0405, 0.4521, 0.253], ["O", "4a", 0.0768, 0.7025, 0.4361], ["O", "4a", 0.138, 0.2188, 0.5373], ["O", "4a", 0.1474, 0.8343, 0.8359], ["O", "4a", 0.1729, 0.1667, 0.1462]], "relaxed_in": "r²SCAN", "starting_structure": "a measured one from the Crystallography Open Database"}, "values": {"largest_r_pm_per_V": 15.7, "largest_n3r_pm_per_V": 212, "largest_n3r_over_the_permittivity_along_the_field_pm_per_V": 2.53, "of_the_largest_r": {"light_polarised": "along a", "field": "along c", "electrons_part_pm_per_V": 0.66, "ions_part_pm_per_V": 15.1, "clamped_permittivity_along_the_field": 127.0, "vibrations_that_give_most": [{"frequency_cm-1": 45, "part_pm_per_V": 12.5, "kinetic_energy": "62% on Sb, 20% on O and 17% on Nb"}]}, "of_the_largest_n3r_over_the_permittivity": {"light_polarised": "at θ = 60° from z and φ = 0° from x", "field": "at θ = 78° from z and φ = 0° from x", "refractive_index": 2.382, "r_pm_per_V": 6.12, "electrons_part_pm_per_V": 0.62, "ions_part_pm_per_V": 5.5, "clamped_permittivity_along_the_field": 32.7, "vibrations_that_give_most": [{"frequency_cm-1": 45, "part_pm_per_V": 1.78, "kinetic_energy": "62% on Sb, 20% on O and 17% on Nb"}, {"frequency_cm-1": 317, "part_pm_per_V": 1.07, "kinetic_energy": "48% on O, 38% on Nb and 14% on Sb"}]}, "r_pm_per_V": {"r13": 15.7, "r23": -13.1, "r33": -12.0, "r51": 5.03, "r42": -1.75}, "electrons_parts_pm_per_V": {"r13": 0.66, "r23": 0.0, "r33": -0.83, "r51": 0.66, "r42": 0.0}, "ions_parts_pm_per_V": {"r13": 15.1, "r23": -13.1, "r33": -11.1, "r51": 4.37, "r42": -1.75}, "refractive_indices_for_light_polarised": {"along a": 2.38, "along b": 2.35, "along c": 2.387}}, "measured": ["Measured: refractive index 2.419 (stibiocolumbite, at 589 nm, middle principal value, natural mineral, may contain Ta).", "Measured: refractive index 2.4588 (stibiocolumbite, at 589 nm, greatest principal value, natural mineral, may contain Ta).", "Measured: refractive index 2.4588 (stibiocolumbite, single crystal, at 589 nm, greatest principal value).", "Measured: refractive index 2.42 (stibiocolumbite, at 589 nm, least principal value).", "Measured: refractive index 2.419 (stibiocolumbite, single crystal, at 589 nm, middle principal value)."], "ground_state": {"method": "r²SCAN", "program": "dft", "energy_above_hull_meV_per_atom": 0, "magnetic_order": "none"}, "notes_on_the_results": {"notes": ["The electrons' response keeps r²SCAN's own gap, which is about 3.0 eV on its k-mesh, though a mesh can miss the band edges. The cell is clamped, as above its acoustic resonances, so the part that a piezoelectric strain adds is left out.", "An assumed error of 0.06 eV/Å² in the force constants could change the largest r by about 2.20 pm/V.", "The product n³r is largest for about the same light and field as r."]}, "run_times": {"this_property": ["r²SCAN DFPT Raman tensors and χ⁽²⁾ with their ground state (24 atoms, 24 k-points, 40-point k-mesh for the density and further k-points of its own for the field's response): 79 s on 16 vCPUs (AMD EPYC).", "r²SCAN DFPT Γ-point phonons, permittivity and Born charges with their ground state (24 atoms, 24 k-points, further k-points of its own for the field's response): 3.2 min on 16 vCPUs (Intel Xeon).", "r²SCAN DFPT Γ-point phonons with their ground state (24 atoms, 120 k-points): 7.3 min on 16 vCPUs (Intel Xeon).", "Together these used 3.1 vCPU-hours."]}}